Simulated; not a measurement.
{"series": "On amorphous HfF₄, one Hf atom takes one hfac after another", "what_changes": "their number", "about": "These values are gathered from the members' own records, and the series may have further members that aren't given here. A pair of members is compared in the methods that have both. The methods disagree on it if two put it in opposite orders, each by more than any stated margin, and it's otherwise too close to tell if one is within that margin. Signs are counted likewise. A percentage is null where the mean size is within the margin. Agreement between methods doesn't show that they're right.", "quantities": [{"quantity": "the energy to take up the last ligand from its acid, in eV", "methods_and_checks": ["A model of a step in thermal atomic layer etching. Materials and reagents are varied systematically, so this pair needn't be a known or workable etch. Each value is the energy of its equation's right side less the left, so a large positive one is a very unfavourable step. What isn't in square brackets is a gas. Each gas is the one written molecule, though some would condense or form dimers, as those of Al and Ga do strongly. Plane-wave PAW DFT, with no zero-point terms. Learned potentials proposed the structures, r²SCAN+rVV10 converged them, and any other method is a single point on those. RPBE has no dispersion term, so can put a state that dispersion binds, as it does a large adsorbed molecule, far too high. This sort missed our check against the temperatures at which chlorosilanes and TiCl₄ begin to etch fluoride powders, which tests only an order. Over 17 cases, the energy of an atom's whole removal from one flat face in r²SCAN+rVV10 put 28 of 38 like pairs (74%) in the measured order, where the mark was 75% and chance gives 50%. Those cases rest on seven slabs, and no other ligand or sort of surface was tested. With two or more ligands on the atom, one search alone can miss a far lower form. "], "members": [{"member": "1", "note": "[surface] + Hhfac → [Hf with 1 hfac] + HF. hfac is hexafluoroacetylacetonate. Its own record lists a doubt.", "r²SCAN+rVV10": -0.64, "HSE06-D3(BJ)": -0.61, "rev-vdW-DF2": -0.46, "RPBE": 0.18, "ωB97M-V": -0.68}, {"member": "2", "note": "[Hf with 1 hfac] + Hhfac → [Hf with 2 hfac] + HF. hfac is hexafluoroacetylacetonate. By a learned potential, the surface with 2 hfac on its Hf atom and 2 F fewer is metastable by about 0.2 eV. Its own record lists a doubt.", "r²SCAN+rVV10": -0.33, "HSE06-D3(BJ)": 0.04, "rev-vdW-DF2": 0.07, "RPBE": 1.8, "ωB97M-V": -0.44}, {"member": "3", "note": "[Hf with 2 hfac] + Hhfac → [Hf with 3 hfac] + HF. With 3 hfac, the Hf atom has moved 2.2 Å from its site. hfac is hexafluoroacetylacetonate. By a learned potential, the surface with 3 hfac on its Hf atom and 3 F fewer is metastable by about 0.8 eV. Its own record lists a doubt.", "r²SCAN+rVV10": 0.74, "HSE06-D3(BJ)": 0.97, "rev-vdW-DF2": 0.84, "RPBE": 1.92, "ωB97M-V": 0.75}, {"member": "4", "note": "[Hf with 3 hfac] + Hhfac → [Hf with 4 hfac] + HF. With 3 hfac, the Hf atom has moved 2.2 Å from its site. With 4 hfac, the Hf atom has moved 3.2 Å from its site, and is already partly removed. hfac is hexafluoroacetylacetonate. By a learned potential, the surface with 3 hfac on its Hf atom and 3 F fewer is metastable by about 0.8 eV. Its own record lists a doubt.", "r²SCAN+rVV10": 0.3, "HSE06-D3(BJ)": 0.38, "rev-vdW-DF2": 0.3, "RPBE": 0.54, "ωB97M-V": 0.27}], "agreement": {"margin": 0.03, "all methods but RPBE": {"on_each_member's_sign": {"agree": 3, "disagree": 1}, "on_each_pair's_order": {"agree": 6, "disagree": 0}}, "all methods": {"on_each_member's_sign": {"agree": 2, "disagree": 2}, "on_each_pair's_order": {"agree": 5, "disagree": 1}}, "HSE06-D3(BJ) against r²SCAN+rVV10": {"on_each_member's_sign": {"agree": 3, "disagree": 1}, "on_each_pair's_order": {"agree": 6, "disagree": 0}, "mean_difference": 0.177, "mean_absolute_difference_as_percent_of_the_mean_size": 35.3, "mean_absolute_difference_in_changes_between_members_as_percent_of_their_mean_size": 24.5}, "rev-vdW-DF2 against r²SCAN+rVV10": {"on_each_member's_sign": {"agree": 3, "disagree": 1}, "on_each_pair's_order": {"agree": 6, "disagree": 0}, "mean_difference": 0.17, "mean_absolute_difference_as_percent_of_the_mean_size": 33.8, "mean_absolute_difference_in_changes_between_members_as_percent_of_their_mean_size": 26.8}, "ωB97M-V against r²SCAN+rVV10": {"on_each_member's_sign": {"agree": 4, "disagree": 0}, "on_each_pair's_order": {"agree": 6, "disagree": 0}, "mean_difference": -0.0425, "mean_absolute_difference_as_percent_of_the_mean_size": 9.5, "mean_absolute_difference_in_changes_between_members_as_percent_of_their_mean_size": 7.8}, "RPBE against r²SCAN+rVV10": {"on_each_member's_sign": {"agree": 2, "disagree": 2}, "on_each_pair's_order": {"agree": 5, "disagree": 1}, "mean_difference": 1.09, "mean_absolute_difference_as_percent_of_the_mean_size": 217.4, "mean_absolute_difference_in_changes_between_members_as_percent_of_their_mean_size": 126.4}}}, {"quantity": "the energy for the atom to leave with its ligands, in eV", "methods_and_checks": ["A model of a step in thermal atomic layer etching. Materials and reagents are varied systematically, so this pair needn't be a known or workable etch. Each value is the energy of its equation's right side less the left, so a large positive one is a very unfavourable step. What isn't in square brackets is a gas. Each gas is the one written molecule, though some would condense or form dimers, as those of Al and Ga do strongly. Plane-wave PAW DFT, with no zero-point terms. Learned potentials proposed the structures, r²SCAN+rVV10 converged them, and any other method is a single point on those. RPBE has no dispersion term, so can put a state that dispersion binds, as it does a large adsorbed molecule, far too high. This sort missed our check against the temperatures at which chlorosilanes and TiCl₄ begin to etch fluoride powders, which tests only an order. Over 17 cases, the energy of an atom's whole removal from one flat face in r²SCAN+rVV10 put 28 of 38 like pairs (74%) in the measured order, where the mark was 75% and chance gives 50%. Those cases rest on seven slabs, and no other ligand or sort of surface was tested. With two or more ligands on the atom, one search alone can miss a far lower form. "], "members": [{"member": "1", "note": "[Hf with 1 hfac] → [vacancy] + HfF₃(hfac). Its own record lists a doubt.", "r²SCAN+rVV10": 3.5, "HSE06-D3(BJ)": 3.22, "rev-vdW-DF2": 2.68, "ωB97M-V": 3.56}, {"member": "2", "note": "[Hf with 2 hfac] → [vacancy] + HfF₂(hfac)₂. By a learned potential, the surface with 2 hfac on its Hf atom and 2 F fewer is metastable by about 0.2 eV. Its own record lists a doubt.", "r²SCAN+rVV10": 3.44, "HSE06-D3(BJ)": 2.85, "rev-vdW-DF2": 2.32, "ωB97M-V": 3.54}, {"member": "3", "note": "[Hf with 3 hfac] → [vacancy] + HfF(hfac)₃. With 3 hfac, the Hf atom has moved 2.2 Å from its site. By a learned potential, the surface with 3 hfac on its Hf atom and 3 F fewer is metastable by about 0.8 eV. Its own record lists a doubt.", "r²SCAN+rVV10": 2.62, "HSE06-D3(BJ)": 1.86, "rev-vdW-DF2": 1.52, "RPBE": -2.37, "ωB97M-V": 2.66}, {"member": "4", "note": "[Hf with 4 hfac] → [vacancy] + Hf(hfac)₄. With 4 hfac, the Hf atom has moved 3.2 Å from its site, and is already partly removed. By a learned potential, the surface with 4 hfac on its Hf atom and 4 F fewer is metastable by about 0.3 eV. Its own record lists a doubt.", "r²SCAN+rVV10": 2.2, "HSE06-D3(BJ)": 1.42, "rev-vdW-DF2": 1.18, "RPBE": -2.42, "ωB97M-V": 2.18}]}, {"quantity": "the energy of the whole removal from this site, in eV", "methods_and_checks": ["A model of a step in thermal atomic layer etching. Materials and reagents are varied systematically, so this pair needn't be a known or workable etch. Each value is the energy of its equation's right side less the left, so a large positive one is a very unfavourable step. What isn't in square brackets is a gas. Each gas is the one written molecule, though some would condense or form dimers, as those of Al and Ga do strongly. Plane-wave PAW DFT, with no zero-point terms. Learned potentials proposed the structures, r²SCAN+rVV10 converged them, and any other method is a single point on those. RPBE has no dispersion term, so can put a state that dispersion binds, as it does a large adsorbed molecule, far too high. This sort missed our check against the temperatures at which chlorosilanes and TiCl₄ begin to etch fluoride powders, which tests only an order. Over 17 cases, the energy of an atom's whole removal from one flat face in r²SCAN+rVV10 put 28 of 38 like pairs (74%) in the measured order, where the mark was 75% and chance gives 50%. Those cases rest on seven slabs, and no other ligand or sort of surface was tested. With two or more ligands on the atom, one search alone can miss a far lower form. "], "members": [{"member": "1", "note": "[surface] + Hhfac → [vacancy] + HfF₃(hfac) + HF. Its own record lists a doubt.", "r²SCAN+rVV10": 2.86, "HSE06-D3(BJ)": 2.61, "rev-vdW-DF2": 2.21, "ωB97M-V": 2.88}, {"member": "2", "note": "[surface] + 2 Hhfac → [vacancy] + HfF₂(hfac)₂ + 2 HF. Its own record lists a doubt.", "r²SCAN+rVV10": 2.47, "HSE06-D3(BJ)": 2.28, "rev-vdW-DF2": 1.93, "RPBE": 1.04, "ωB97M-V": 2.42}, {"member": "3", "note": "[surface] + 3 Hhfac → [vacancy] + HfF(hfac)₃ + 3 HF. Its own record lists a doubt.", "r²SCAN+rVV10": 2.39, "HSE06-D3(BJ)": 2.26, "rev-vdW-DF2": 1.97, "RPBE": 1.53, "ωB97M-V": 2.29}, {"member": "4", "note": "[surface] + 4 Hhfac → [vacancy] + Hf(hfac)₄ + 4 HF. Its own record lists a doubt.", "r²SCAN+rVV10": 2.27, "HSE06-D3(BJ)": 2.2, "rev-vdW-DF2": 1.93, "RPBE": 2.02, "ωB97M-V": 2.08}]}]}